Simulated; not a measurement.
{"formula": "ScCo4Al", "space_group": "F-43m", "property": "plasma frequency and Fermi velocity", "method": {"name": "r²SCAN", "program": "The DFT code and BoltzTraP2 26.3.1", "known_error": "In our tests on 28 metals, its plasma frequencies missed the measured ones by 13% in the median and were mostly too high, most of all in the magnets Fe and FeSn, at 1.7 and 2.6 times the measured."}, "notes": ["BoltzTraP2 interpolated the bands from 560 irreducible k-points. The sums over the Fermi surface are at 300 K, without spin–orbit coupling. The plasma frequency is Drude's, unscreened. All electrons are taken to have one mean free path λ, which isn't calculated. Correlations that make electrons heavier are left out.", "These are the figures of the magnetic order that is given, and can change much with that order.", "The remaining notes are on the crystal's structure and ground state.", "r²SCAN puts the magnetic metals Cr, Fe and Co too low in energy beside many of their compounds, so one that has been made can seem unstable, most of all where that element is among its competing phases.", "r²SCAN can give a metal moments that are too large, or that the real one lacks, and can choose the wrong order."], "structure": {"cell": {"a": 6.767}, "sites": [["Sc", "4a", 0, 0, 0], ["Co", "16e", 0.625, 0.625, 0.625], ["Al", "4c", 0.25, 0.25, 0.25]], "relaxed_in": "r²SCAN", "starting_structure": "a calculated one from the Alexandria database"}, "values": {"plasma_frequency_eV": 3.49, "rms_fermi_velocity_1e5_m_per_s": 2.35, "resistivity_times_mean_free_path_1e-16_ohm_m2": 10.5, "spin_polarisation_of_current_percent": -21}, "ground_state": {"method": "r²SCAN", "program": "dft", "energy_above_hull_meV_per_atom": 53, "magnetic_order": "ferromagnetic"}, "notes_on_the_results": {"notes": ["The mean plasma frequency is 2.19 eV for the majority spin and 2.72 eV for the minority spin, which add in squares. In these sums the two spins have 0.16 and 0.93 states per eV and atom, with root-mean-square velocities of 3.82 and 1.99 × 10⁵ m/s. With one relaxation time, the current's spin polarisation is 21%, in favour of the minority spin."]}, "run_times": {"this_property": ["r²SCAN single point with band energies, 2 runs (6 atoms, 11×11×11 k-mesh, spin-polarised): 26 s (bands at 104 k-points) and 34 s (bands at 45 k-points) on 4 vCPUs.", "r²SCAN single point with band energies, 5 runs (6 atoms, 11×11×11 k-mesh, spin-polarised): from 17 s (bands at 560 k-points) to 19 s (bands at 320 k-points) on 16 vCPUs (AMD EPYC), summing to 89 s.", "BoltzTraP2, band interpolation and Boltzmann transport, 4 runs (6 atoms, 13 bands): from 8 s (45 irreducible k-points) to 14 s (104 irreducible k-points) on 4 vCPUs (AMD EPYC), summing to 45 s.", "Together these used 31 vCPU-minutes."]}}